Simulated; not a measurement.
{"formula": "Rb2Na2CeO4", "space_group": "C2/m", "property": "spin–orbit splittings at the band edges", "method": {"name": "r²SCAN with spin–orbit coupling", "program": "dft", "known_error": "In our tests on 11 semiconductors with no atom heavier than tellurium, r²SCAN's split-off energies were typically 5% under the measured ones (in Carrier and Wei, arXiv:cond-mat/0403409), while its gaps are usually too narrow, and its spin splittings have had only one test against measurement (Sakano et al., arXiv:1205.3005)."}, "notes": ["The bands, and so the gap, were made self-consistent with spin–orbit coupling, with no atom moved.", "The crystal has an inversion, which with time reversal keeps every level twofold, so no band's spins are split.", "Coordinates of k are in the reciprocal axes of the conventional cell.", "The remaining notes are on the crystal's structure and ground state.", "The gap in r²SCAN is typically 20 to 30% too narrow, by our tests."], "structure": {"cell": {"a": 13.012, "b": 3.7, "c": 9.13, "beta": 129.79}, "sites": [["Rb", "4i", 0.1697, 0, 0.7758], ["Na", "4i", 0.3507, 0, 0.6211], ["Ce", "2a", 0, 0, 0], ["O", "4i", 0.1985, 0, 0.2882], ["O", "4i", 0.439, 0, 0.0909]], "relaxed_in": "r²SCAN", "starting_structure": "a calculated one from the Alexandria database"}, "values": {"r²SCAN_gap_without_the_coupling_eV": 2.59, "r²SCAN_gap_with_the_coupling_eV": 2.5, "valence_top_at": "zone-boundary point k = (1, 0, −0.5)", "conduction_bottom_at": "near k = (0, 0, 0.33)", "valence_spin_splitting_meV": 0, "valence_spin_splitting_coefficient_α_eV_Å": 0, "conduction_spin_splitting_meV": 0, "conduction_spin_splitting_coefficient_α_eV_Å": 0}, "ground_state": {"method": "r²SCAN", "program": "dft", "energy_above_hull_meV_per_atom": 0, "magnetic_order": "none"}, "notes_on_the_results": {"notes": ["Without the coupling, neither edge is a threefold level that lies clear of the other bands, so no split-off energy is given."]}, "run_times": {"this_property": ["r²SCAN+SOC single point with band energies (9 atoms, 60 k-points, with a search for the band edges over many further k-points): 6 s on 16 vCPUs (AMD EPYC)."]}}